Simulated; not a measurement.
{"material": "amorphous Si₈₉Ba₁₁ oxide", "nominal_atomic_percent": {"Ba": 3.81, "O": 65.4, "Si": 30.8}, "how_its_cells_were_made": "The learned potential PET-MAD-S 1.6 cooled 6 melts of about 101 atoms (starting temperature 4100 to 4500 K) at 89 to 99 K/ps, with its pressure corrected to DFT's, to 45% of their starting temperature, and then to 300 K in a few ps. VASP, in r²SCAN+rVV10 without spin, then relaxed each glass's atoms and volume at 0 K. Springs kept the hot anions from pairing. So fast a quench leaves more disorder than a real glass has, and the composition may really crystallise or unmix.", "cell": "Number 1 of 6. One cell's values scatter about the glass's.", "atoms_in_the_cell": {"Ba": 4, "O": 66, "Si": 31}, "structure": {"method": "A learned potential's quench, last relaxed in r²SCAN+rVV10 by our DFT code.", "cubic_cell_side_angstrom": 11.681, "positions_angstrom": {"Ba": [[5.43, 0.71, 0.06], [3.44, 9.62, 2.19], [2.61, 2.24, 7.86], [8.14, 7.89, 4.39]], "O": [[4.22, 4.45, 5.89], [7.72, 10.6, 5.31], [11.42, 4.92, 5.17], [8.15, 1.36, 4.76], [1.99, 6.06, 11.12], [2.06, 8.74, 11.53], [11.43, 6.32, 2.96], [10.82, 4.06, 7.58], [5.18, 11.42, 4.6], [1.84, 7.08, 6.72], [4.97, 3.0, 8.31], [3.24, 1.47, 10.84], [9.47, 3.78, 9.85], [7.38, 10.53, 9.05], [0.64, 8.23, 4.55], [7.54, 5.94, 2.51], [10.56, 2.5, 5.45], [1.96, 5.98, 4.33], [6.79, 1.26, 9.21], [6.18, 4.66, 1.07], [10.6, 8.31, 8.56], [1.5, 2.07, 1.2], [3.93, 0.4, 2.34], [0.4, 10.65, 0.5], [2.14, 5.16, 8.62], [8.77, 8.84, 10.36], [7.65, 3.16, 7.78], [1.56, 3.46, 10.55], [10.36, 11.67, 5.27], [8.31, 5.42, 11.54], [5.52, 9.23, 5.95], [10.8, 10.58, 9.92], [3.21, 8.32, 4.84], [8.04, 8.23, 7.9], [6.81, 3.67, 10.19], [4.24, 6.41, 7.66], [4.24, 7.4, 11.29], [0.77, 8.52, 1.98], [5.27, 9.78, 0.25], [10.04, 0.63, 0.05], [6.22, 1.4, 2.87], [2.58, 7.7, 9.18], [8.43, 2.72, 0.28], [0.92, 3.91, 3.01], [0.66, 1.05, 10.55], [7.79, 3.41, 3.04], [4.23, 2.18, 4.44], [6.2, 8.34, 9.83], [6.46, 3.19, 5.47], [5.28, 6.76, 5.25], [6.63, 7.43, 0.54], [10.03, 8.63, 3.08], [1.08, 1.14, 6.12], [10.72, 2.71, 1.62], [5.35, 4.42, 3.52], [9.32, 6.04, 8.49], [8.57, 0.44, 7.24], [6.59, 5.36, 6.88], [9.8, 7.3, 6.15], [11.17, 8.34, 11.22], [6.02, 11.59, 7.07], [11.52, 5.34, 9.8], [8.84, 4.41, 5.8], [5.42, 8.61, 3.39], [0.29, 1.37, 3.54], [8.72, 1.08, 2.23]], "Si": [[11.53, 1.21, 5.15], [7.74, 1.81, 3.29], [5.08, 5.74, 6.48], [7.24, 0.14, 8.13], [9.5, 7.46, 7.66], [0.58, 5.25, 3.84], [0.59, 9.04, 0.48], [5.59, 8.34, 11.34], [1.89, 7.41, 5.13], [6.43, 2.84, 8.84], [8.8, 0.17, 5.64], [10.27, 4.82, 8.9], [8.25, 3.92, 10.88], [7.43, 4.03, 6.47], [7.58, 8.94, 9.26], [0.46, 2.48, 2.38], [1.82, 1.99, 11.28], [6.11, 10.71, 5.71], [2.67, 6.59, 8.01], [11.32, 11.59, 11.07], [10.34, 9.01, 9.99], [1.37, 4.98, 10.08], [6.68, 4.51, 2.63], [9.53, 1.8, 1.03], [4.8, 0.91, 3.55], [2.73, 7.47, 10.77], [11.43, 7.96, 3.19], [10.41, 3.99, 6.0], [4.85, 8.25, 4.8], [5.01, 3.52, 4.83], [7.18, 5.99, 0.87]]}}, "density": {"method": "The volume that VASP's r²SCAN+rVV10 gave after the learned potential's quench.", "known_error": "It was 4% from the measured density (root mean square) in 45 oxide glasses and dense films.", "g_per_cm3": 2.58}, "thermal_conductivity": {"method": "Calculated by the harmonic theory of Allen and Feldman, in r²SCAN+rVV10 without spin, by our plane-wave PAW DFT code. That relaxed the cell's atoms again at its volume, to 0.003 eV/Å, and found its force constants by perturbation theory, at 500 eV and Γ. They were interpolated to 4×4×4 wavevectors, with the long-ranged forces of the Born charges. A mode's diffusivity sums its couplings to the others by the heat flux, and we gave that sum's delta function a Gaussian's standard deviation of 1.4 meV, which is four spacings of the lower half of the modes. The modes have Bose–Einstein statistics, and the structure is frozen at every temperature. Anharmonicity, the long free paths of sound waves, any electrons' heat and a film's interfaces are left out.", "known_error": "It usually reads low, and it failed its check on films. For about 55 bulk oxide glasses at room temperature, it gave a median 0.8 of the measured value, and 0.65 to 1.1 for eight in ten. About a quarter of those were measured as diffusivities, which we multiplied by our own heat capacities. For 19 oxide and nitride films the median was 0.8 too, but that range was 0.5 to 1.6, and it predicted the changes between one laboratory's films no better than assuming none. In–Zn and In–Ga–Zn oxides read 0.45 to 0.75, and no oxide of Hf or Zr could be checked. Other temperatures are nearly unchecked, and the cold values can be much lower still, as Si₃N₄'s was at 100 K.", "at_300_k_w_per_m_k": 0.731, "along_x_y_and_z_at_300_k_w_per_m_k": [0.627, 0.763, 0.804], "by_temperature_w_per_m_k": {"100 K": 0.379, "150 K": 0.512, "200 K": 0.607, "250 K": 0.677, "300 K": 0.731, "400 K": 0.808, "500 K": 0.857, "600 K": 0.889}}, "dielectric_response": {"method": "Perturbation theory in r²SCAN+rVV10 by our DFT code, on a shifted 2×2×2 mesh, with the ions' part from the harmonic modes at Γ. One soft mode can dominate that part in a cell.", "known_error": "These weren't themselves checked against measurements. In 356 oxide cells both constants were a median 2% above those of a method in VASP, whose static constant erred by about 25% against measured oxides. That one was 1.6 to 1.8 times too high for five of nine films with much La or Zr, and only 0.4 to 0.6 of the four highest measured constants, those of Nb₂O₅, SrTa₂O₆, LaLuO₃ and a bismuth borate.", "electronic_dielectric_constant": 2.23, "static_dielectric_constant": 4.84, "mean_born_charges_e": {"Ba": 2.55, "O": -1.62, "Si": 3.13}}, "run_times": ["r²SCAN+rVV10 relaxation, perturbation theory with a field and Allen–Feldman sums in our DFT code (101 atoms): 495 s on 16 vCPUs (AMD EPYC)."]}